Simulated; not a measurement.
{"formula": "NpTi2O6", "space_group": "C2/m", "property": "magnetic ordering temperature, exchange couplings and magnons", "method": {"name": "r²SCAN+U (U = 1 eV on Np and 1.4 eV on Ti) fit to collinear orders' energies, with a classical Monte Carlo", "program": "The DFT code and UppASD 6.0.2", "known_error": "Our tests had too few crystals with such spins to give its error."}, "notes": ["These values belong to the calculated collinear order, which may well not be the real one, and another order would have others.", "The couplings are from the energies of collinear orders, with the relaxed crystal held. 18 runs were made, in cells of up to 36 atoms. The k-meshes have 24 to 48 points.", "The Curie–Weiss temperature is much rougher than an ordering temperature, and can have the wrong sign where couplings compete.", "With the same couplings, quantum spins S would have mean-field and Curie–Weiss temperatures (S + 1)/S times as large as these classical ones.", "With a U the couplings and magnons may still be too strong. Classical spins order too low, which can hide that in the temperature.", "The remaining notes are on the crystal's structure and ground state.", "The ground state's moments on neptunium are the spins alone, without the orbital moments that spin–orbit coupling brings. The real moments on neptunium, and their order, may be quite different, or they may vanish.", "r²SCAN+U can choose the wrong magnetic order, or give one to a crystal that really has none."], "caution": "The crystal's structure or ground state is in some doubt; see the notes after the results.", "values": {"curie_temperature_K": null}, "structure": {"cell": {"a": 9.856, "b": 3.762, "c": 6.91, "beta": 118.96}, "sites": [["Np", "2a", 0, 0, 0], ["Ti", "4i", 0.1772, 0, 0.6109], ["O", "4i", 0.0224, 0, 0.692], ["O", "4i", 0.2782, 0, 0.403], ["O", "4i", 0.3484, 0, 0.897]], "relaxed_in": "r²SCAN+U (U = 1 eV on Np and 1.4 eV on Ti)", "starting_structure": "a calculated one, made by putting other elements into a structure from the Materials Project or the Crystallography Open Database and relaxing it with the learned potential PET-OMat"}, "ground_state": {"method": "r²SCAN+U", "program": "dft", "energy_above_hull_meV_per_atom": 0, "magnetic_order": "ferromagnetic", "kind_of_order_is_decided_in_this_method": false}, "notes_on_the_results": {"notes": ["Because of the f moments of Np, none of the figures below is given as a value.", "They are fitted to E = −Σ J e·e over pairs of unit vectors, so a positive J favours parallel spins. There are 6 couplings, out to 7.5 Å, which take in those of longer bonds. Of the couplings, 1 is too small to tell from none, and taken as none. The fit misses the energies by 0.01 meV per spin, where those energies span 0.72 meV per spin. The spins are Np 3.0 μB, by the orders' net moments. Spin–orbit coupling is left out, and the functional describes the f moments of Np badly, so what follows may be far from the truth.", "The chief couplings in meV, each with the first atom's number of such neighbours: Np–Np +0.03 (2 at 3.76 Å), +0.16 (4 at 5.27 Å), +0.02 (4 at 6.53 Å), −0.02 (2 at 6.91 Å), +0.02 (2 at 7.52 Å).", "All of one atom's couplings add up to: Np +0.75 meV.", "In the model this order is stable against every small turn, so no spiral, canting or other order lies lower.", "In a classical Monte Carlo (UppASD) it orders at 1.9 K, against 2.9 K in mean field. The Curie–Weiss temperature is +2.9 K for these classical spins.", "Magnons, by UppASD's linear spin-wave theory without anisotropy: their band is 0.94 meV wide, and the stiffness D of ħω = Dq² is 1.6 meV Å², the geometric mean of three principal values that run from 0.44 to 5.0. That is an exchange stiffness A of 0.02 pJ/m.", "The remaining notes are on the crystal's structure and ground state.", "Learned potentials relaxed some other structures of this formula and put them higher, and DFT didn't calculate them, so one may still be lower.", "The magnetic order is undecided, since the lowest states are too close to rank with confidence.", "The gap depends on the order: in r²SCAN+U and on the same k-points, another state, with opposed spins and no net moment, has a gap that is 0.07 eV wider."]}, "run_times": {"this_property": ["r²SCAN+U single point, 6 runs (18 atoms, 48 k-points, spin-polarised): 80 to 97 s each on 4 vCPUs (Intel Xeon), summing to 8.4 min.", "r²SCAN+U single point, 12 runs (spin-polarised): from 13 s (18 atoms, 45 k-points) to 2.3 min (36 atoms, 24 k-points) on 16 vCPUs, summing to 12 min.", "UppASD, classical Heisenberg Monte Carlo temperature scan with the model's ground state and spin waves (1 spin and 7 couplings per cell, supercells of some thousands of spins): 16 s on 16 vCPUs (Intel Xeon).", "Together these used 3.7 vCPU-hours."]}}